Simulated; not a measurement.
{"series": "CH3NCHC(CH2)O*, on the clean faces of conductors", "what_changes": "the face", "about": "These values are gathered from the members' own records, and the series may have further members that aren't given here. A pair of members is compared in the methods that have both. The methods disagree on it if two put it in opposite orders, each by more than any stated margin, and it's otherwise too close to tell if one is within that margin. Signs are counted likewise. A percentage is null where the mean size is within the margin. Agreement between methods doesn't show that they're right.", "quantities": [{"quantity": "the energy of 4 CH4(g) + H2O(g) + NH3(g) → CH3NCHC(CH2)O* + 7.5 H2(g), in eV", "methods_and_checks": ["Plane-wave PAW DFT. rev-vdW-DF2 made the structures and vibrations, from starts that learned potentials proposed, and r²SCAN+rVV10, optB88-vdW and RPBE are single points on those structures. optB88-vdW is close kin to rev-vdW-DF2, so their agreement shows little, and RPBE has no dispersion, so it binds large fragments too weakly. A star marks what is adsorbed. Each fragment is alone in its cell on a clean face, where a film that grows is crowded and rough. Energies are electronic, with no zero-point energy unless they say so. Against 9 binding energies of H, O and small molecules on Ru, Rh and Ir, derived from measurements, the mean absolute error was 0.33 eV (29% of the mean size) in rev-vdW-DF2, 0.49 (43%) in r²SCAN+rVV10, 0.33 (29%) in optB88-vdW and 0.29 (25%) in RPBE. In rev-vdW-DF2, all of them were too strong. RPBE's error is mostly that of NH₃ and two alkanes, which it binds too weakly or not at all. In rev-vdW-DF2, 7 differences between them of over 0.2 eV (0.61 on average) were 25% off, and 100% had the right sign. So rev-vdW-DF2 missed our pass mark (0.2 eV and 25%, with differences under 50% off and 85% right in sign). Trends between faces are barely tested. No measured case had a halogen, a precursor or a large ligand, or was on Mo or a compound."], "members": [{"member": "NiSi(010)", "rev-vdW-DF2": 2.7, "r²SCAN+rVV10": 2.92, "optB88-vdW": 2.6, "RPBE": 4.79}, {"member": "δ-Ni₂Si(100)", "rev-vdW-DF2": 3.72, "r²SCAN+rVV10": 4.13, "optB88-vdW": 3.66, "RPBE": 5.91}], "agreement": {"margin": 0.05, "all methods but RPBE": {"on_each_member's_sign": {"agree": 2, "disagree": 0}, "on_each_pair's_order": {"agree": 1, "disagree": 0}}, "all methods": {"on_each_member's_sign": {"agree": 2, "disagree": 0}, "on_each_pair's_order": {"agree": 1, "disagree": 0}}, "r²SCAN+rVV10 against rev-vdW-DF2": {"on_each_member's_sign": {"agree": 2, "disagree": 0}, "on_each_pair's_order": {"agree": 1, "disagree": 0}, "mean_difference": 0.315, "mean_absolute_difference_as_percent_of_the_mean_size": 9.8, "mean_absolute_difference_in_changes_between_members_as_percent_of_their_mean_size": 18.6}, "optB88-vdW against rev-vdW-DF2": {"on_each_member's_sign": {"agree": 2, "disagree": 0}, "on_each_pair's_order": {"agree": 1, "disagree": 0}, "mean_difference": -0.08, "mean_absolute_difference_as_percent_of_the_mean_size": 2.5, "mean_absolute_difference_in_changes_between_members_as_percent_of_their_mean_size": 3.9}, "RPBE against rev-vdW-DF2": {"on_each_member's_sign": {"agree": 2, "disagree": 0}, "on_each_pair's_order": {"agree": 1, "disagree": 0}, "mean_difference": 2.14, "mean_absolute_difference_as_percent_of_the_mean_size": 66.7, "mean_absolute_difference_in_changes_between_members_as_percent_of_their_mean_size": 9.8}}}]}